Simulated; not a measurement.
{"formula": "PbFePtO6", "space_group": "P-3", "property": "refractive index and optical absorption", "method": {"name": "r²SCAN by independent particles, moved to HSE06's gap, without excitons, local fields, phonons or spin–orbit coupling", "program": "dft", "known_error": "In our test on PbTe, whose gap spin–orbit coupling nearly closes, this method falsely made it a solar cell of 28% efficiency."}, "notes": ["Spin–orbit coupling, which is left out, may change the gap and this spectrum.", "HSE06 can hold up moments and open a false gap in a compound that is really a metal, as many with one d electron or a mixed valence are.", "The onsets share the error of HSE06's gap. In our tests on 44 magnetic insulators of 3d metals, HSE06 missed the measured gap, mostly an edge of absorption, by 0.7 eV on average, and was usually too wide.", "Coordinates of k are in the reciprocal axes of the conventional cell.", "The remaining notes are on the crystal's structure and ground state.", "The ground state's two gaps alone don't show whether spin–orbit coupling has inverted the bands.", "With spin–orbit coupling a gap in r²SCAN is usually too narrow, unless the bands are inverted, so it needn't be nearer the real one than the gap without.", "r²SCAN can choose the wrong magnetic order, or give one to a crystal that really has none."], "caution": "Some of these results are doubtful; see the notes after them.", "structure": {"cell": {"a": 5.085, "c": 9.741}, "sites": [["Pb", "1a", 0, 0, 0], ["Pb", "1b", 0, 0, 0.5], ["Fe", "2d", "1/3", "2/3", 0.2426], ["Pt", "2d", "1/3", "2/3", 0.7641], ["O", "6g", 0.0189, 0.3676, 0.1306], ["O", "6g", 0.0189, 0.6298, 0.3445]], "relaxed_in": "r²SCAN", "starting_structure": "a calculated one from the Alexandria database"}, "values": {"refractive_index_at_long_wavelengths": 3.46, "electronic_permittivity": 12.0, "refractive_index_at_589_nm": 4.75, "refractive_index_at_589_nm_by_polarisation": {"across c": 4.89, "along c": 4.5}, "birefringence_at_long_wavelengths": 0.064, "birefringence_at_589_nm": 0.39, "abbe_number": null, "onset_of_direct_absorption_at_1_per_μm_eV": 1.38, "onset_above_band_gap_eV": 0.41, "onset_of_direct_absorption_at_10_per_μm_eV": 1.59, "direct_absorption_at_589_nm_per_μm": 46, "efficiency_of_an_ideal_solar_cell_0.5_μm_thick_by_direct_absorption_percent": 20.5}, "ground_state": {"method": "r²SCAN", "program": "dft", "energy_above_hull_meV_per_atom": 51, "magnetic_order": "antiferromagnetic"}, "notes_on_the_results": {"notes": ["Spin–orbit coupling takes much of r²SCAN's gap, so this spectrum, which lacks it, may be far from the real one.", "Every transition is moved up by 1.08 eV, which makes the least direct gap 1.38 eV, as in HSE06. The band gap in HSE06 is 0.96 eV, and without phonons nothing is absorbed between the two.", "The transition across r²SCAN's least direct gap, at a point near k = (0.67, −0.33, 0.17), is weak: its Kane energy 2|p|²/m is 0.16 eV, as a mean over polarisations (0.25 across c and 0.00 along c). No transition at that point up to 3.0 eV higher has a mean Kane energy of 1 eV.", "The polarisations' onsets lie close together: their spread, from where one reaches 1 per μm to where all do, is 0.07 eV.", "Up to 8 eV, the mean ε₂, smoothed by 0.1 eV, has peaks of 18 at 2.2 eV, 6.7 at 3.4 eV, 7.1 at 4.8 eV and 7.1 at 6.8 eV.", "Light of 589 nm lies above the direct gap, so the index there is the real part of a complex one, which we haven't tested and which can change fast with the wavelength. The mean index doesn't rise from 656 nm to 486, where it is 4.36 and 2.17, so it has no Abbe number.", "Sunlight (AM1.5G) offers 50.2 mA/cm² above the band gap of 0.96 eV, of which a film 500 nm thick on a mirror, with no reflection at its front, absorbs 33.5 by direct transitions. With only the radiative loss of a perfect absorber with that gap, a film's efficiency would be 20.5%. With so indirect a gap a real film also absorbs with a phonon's help, as silicon does, and could be far more efficient. That is as uncertain as the absorption near the edge.", "The shift exceeds the gap that it corrects, so the strength of the absorption near the edge is uncertain. Where that absorption is strong, the index is uncertain too, even at long wavelengths. In a magnet one shift for all transitions is crude, and those within an ion's own shell, which colour many such crystals, are missing. With Pb, spin–orbit coupling could lower the edge by anything from almost nothing to about 1.2 eV, and no value from this spectrum is corrected for that. If p, d or f levels of Pb and Pt form a band edge, spin–orbit coupling mixes them, which can brighten a weak or forbidden transition, though not one that parity forbids.", "The remaining notes are on the crystal's structure and ground state.", "The crystal's relaxation began in space group P-31c with 18 atoms in the primitive cell, and didn't keep that symmetry.", "Against the structure on which the magnetic orders were first compared, the lowest one's relaxation strains the crystal by up to 2.5% and shifts atoms by up to 0.15 Å.", "Without a U, the gap in r²SCAN of a compound with moments on an open d shell can be several times too narrow."]}, "run_times": {"this_property": ["HSE06 single point with band energies (18 atoms, 36 k-points, bands at 6 k-points, spin-polarised): 2.2 min on 16 vCPUs (Intel Xeon).", "PBEsol+U single point (18 atoms, 12 k-points, spin-polarised): 21 s on 4 vCPUs (Intel Xeon).", "HSE06 single point (18 atoms, 36 k-points, spin-polarised): 39 s on 16 vCPUs (Intel Xeon).", "r²SCAN single point with independent-particle optics (18 atoms, 243 k-points, 154 bands, k·p interpolation between the k-points, spin-polarised): 2.6 min on 16 vCPUs (Intel Xeon).", "r²SCAN single point with independent-particle optics (18 atoms, 243 k-points, 1 k-point for the optics, 41 empty bands, spin-polarised): 53 s on 16 vCPUs (Intel Xeon).", "Together these used 1.7 vCPU-hours."]}}